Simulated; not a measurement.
{"formula": "Nb2S9", "space_group": "P-1", "property": "point defect", "of": {"defect": "P on S's site", "site": ["S", "2i", 0.0087, 0.5847, 0.7934]}, "method": {"name": "HSE06 supercell at one k-point, with the atoms held where r²SCAN+rVV10 left them after a search in PBEsol, and corrected for its size", "program": "VASP 6.6.1, with our DFT code for the band gap and the permittivities, and pydefect 0.10.1 for the correction"}, "notes": ["Only the nearest neighbours are listed, so longer bonds may be left out.", "The remaining notes are on the crystal's structure and ground state.", "The gap in r²SCAN+rVV10 is typically 20 to 30% too narrow, by our tests."], "caution": "Some of these results are doubtful; see the notes after them.", "values": {"host_band_gap_eV": 2.04, "stable_charges": [0, -1], "further_charges_may_be_stable": true, "transition_levels": [{"charges": "0/-1", "above_valence_band_eV": 0.77, "below_conduction_band_eV": 1.27}]}, "structure": {"cell": {"a": 7.793, "b": 8.143, "c": 7.886, "alpha": 98.66, "beta": 91.12, "gamma": 94.31}, "sites": [["Nb", "2i", 0.0921, 0.1371, 0.1006], ["Nb", "2i", 0.4133, 0.3958, 0.3591], ["S", "2i", 0.0087, 0.5847, 0.7934], ["S", "2i", 0.0323, 0.8592, 0.1928], ["S", "2i", 0.0916, 0.3104, 0.4102], ["S", "2i", 0.1781, 0.0031, 0.8114], ["S", "2i", 0.2301, 0.4304, 0.084], ["S", "2i", 0.3503, 0.6933, 0.4632], ["S", "2i", 0.3978, 0.0927, 0.2061], ["S", "2i", 0.4258, 0.3343, 0.6635], ["S", "2i", 0.4398, 0.7371, 0.8947]], "relaxed_in": "r²SCAN+rVV10", "starting_structure": "a guess, made by putting other elements into another crystal's structure, and relaxing or resizing it with learned potentials"}, "ground_state": {"method": "r²SCAN+rVV10", "program": "our DFT code", "energy_above_hull_meV_per_atom": 26, "magnetic_order": "none"}, "notes_on_the_results": {"notes": ["Charges from +1 to −1 were calculated, in a supercell of 66 atoms whose images lie 11.2 Å apart. There, at one mean-value k-point, away from Γ, VASP relaxed ten defect structures with PBEsol, and then, with r²SCAN+rVV10, the best at each charge that the defect held. A relaxation stops, often at its first step in the second functional, once it is predicted to gain under 4 meV more in the first or 8 meV in the second, and that gain is counted. One that runs out of steps may have up to 50 meV left. The size correction (after Kumagai and Oba) uses a static permittivity of 5.3 to 9.1 by axis. Of three sites it is on the one that is lowest at a charge of −1, by 0.06 and 1.27 eV in PBEsol. Its other charges were started only there, and on another site its levels may differ. Of the nine sites that S has, only three were calculated.", "VASP then ran HSE06 on three of the defect's structures and on the perfect cell, with the atoms held. Those are the states that were stable in r²SCAN or might become so, and the hybrid hasn't tested any other charge. The valence-band top is the perfect cell's highest level, moved by r²SCAN's step from its k-point to the true top, and the gap of 2.0 eV is HSE06's by our DFT code.", "A carrier is widely spread in the hybrid. In so small a cell its exchange with itself and the size correction then make its level too deep, so that isn't settled.", "A charge of +1 isn't counted, since its last carriers are probably the band's own, which only so small a cell holds near the defect.", "As the Fermi level rises through the gap, the defect's charge seems to go from +1 to 0, then −1. (+1/0) isn't settled, and came out 0.06 eV above the valence-band top and 1.98 eV below the conduction-band bottom. (0/−1) lies 0.77 eV above the valence-band top and 1.27 eV below the conduction-band bottom.", "Counting from the valence-band top, the study from r²SCAN+rVV10's energies, in the same gap, has (0/−1) at 0.48 eV.", "At a charge of −1, it has 2 S at 2.13 Å and 1 Nb at 2.47 Å, where S had 2 S at 2.11 Å and 1 Nb at 2.48 Å. At a charge of 0, with one unpaired electron and 75% of the atoms' spin on two Nb, it has 2 S at 2.13 Å and 1 Nb at 2.50 Å, where S had 2 S at 2.11 Å and 1 Nb at 2.48 Å. At a charge of +1, it has 2 S at 2.12 Å and 1 Nb at 2.54 Å, where S had 2 S at 2.11 Å and 1 Nb at 2.48 Å.", "At a charge of +1, HSE06 leaves a force of 0.8 eV/Å, net of any in the perfect cell, on an atom, so that state might gain up to some tenths of an eV by relaxing. At a charge of +1 a carrier has a wide orbital, which in so small a cell gains up to 0.09 eV too much by exchange with itself, so it may be bound that much less."], "on_the_method": {"known_error": "Only two deep acceptors' levels were checked, which were 0.06 and 0.13 eV deeper than measured."}}, "run_times": {"this_property": ["Our DFT code, r²SCAN single point (22 atoms, 3×3×3 k-mesh): 8 s on 4 vCPUs (AMD EPYC).", "Our DFT code, r²SCAN single point (22 atoms, 90 k-points): 12 s on 16 vCPUs (AMD EPYC).", "Our DFT code, r²SCAN single point with band energies, 3 runs (22 atoms, 3×3×3 k-mesh): from 7 s (bands at 15 k-points) to 18 s (bands at 107 k-points) on 16 vCPUs (AMD EPYC), summing to 35 s.", "Our DFT code, HSE06 single point with band energies (22 atoms, 36 k-points, bands at 3 k-points): 4.4 min on 32 vCPUs (AMD EPYC).", "Our DFT code, r²SCAN single point with band energies (22 atoms, 48 k-points, bands at 4 k-points): 10 s on 16 vCPUs (AMD EPYC).", "Our DFT code, r²SCAN DFPT Γ-point phonons, permittivity and Born charges with their ground state (22 atoms, 48 k-points, further k-points of its own for the field's response): 2.6 min on 16 vCPUs (AMD EPYC).", "pydefect, finite-size charge corrections, 12 runs: 2 to 4 s each on 4 vCPUs (AMD EPYC), summing to 35 s.", "Its runs, timed or not, include those on the perfect crystal, and the semilocal search for the defect's structures."]}}